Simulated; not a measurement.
{"formula": "NaYCu2Sb2", "space_group": "P-3m1", "property": "Bader charges", "method": {"name": "r²SCAN, with Bader's analysis of the density", "program": "our DFT code", "known_error": "In our tests on over 100 crystals, our DFT code's and VASP's mean charges of an element differed by 0.01 e in the median, and by about 0.3 e at most, in perchlorates, where our DFT code's match a calculation with all the electrons."}, "notes": ["A Bader charge is not an oxidation state: in a salt it's usually smaller, and in an alloy it also counts how the atoms share the space.", "Our own script averages the atoms' charges, and gives any maximum of the density on a bond between two like atoms of a non-metal or metalloid to those atoms.", "Electrons between the atoms, as in an electride, count as an atom's unless the density has a maximum there.", "The values leave out spin–orbit coupling."], "structure": {"cell": {"a": 4.391, "c": 8.289}, "sites": [["Na", "1a", 0, 0, 0], ["Y", "1b", 0, 0, 0.5], ["Cu", "2d", "1/3", "2/3", 0.2819], ["Sb", "2d", "1/3", "2/3", 0.7375]], "relaxed_in": "r²SCAN", "starting_structure": "a calculated one from the Open Quantum Materials Database"}, "values": {"mean_charges_e": {"Na": 0.85, "Y": 1.74, "Cu": -0.28, "Sb": -1.01}, "mean_basin_volumes_Å3": {"Na": 10.2, "Y": 16.0, "Cu": 19.0, "Sb": 37.0}}, "ground_state": {"method": "r²SCAN", "program": "our DFT code", "energy_above_hull_meV_per_atom": 1, "magnetic_order": "none"}, "run_times": {"this_property": ["Our DFT code, r²SCAN single point with Bader charges (6 atoms, 726 k-points): 25 s on 4 vCPUs (Intel Xeon)."]}}